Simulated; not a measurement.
{"formula": "C13H13Cl2CuN3OS", "space_group": "P-1", "property": "band gap", "method": {"name": "HSE06, without phonons or spin–orbit coupling", "program": "dft", "known_error": "In our tests on nine magnetic oxides of copper, HSE06's gap was always wider than the measured one, by 1.4 eV on average."}, "notes": ["The least direct gap is taken within one spin.", "Coordinates of k are in the reciprocal axes of the conventional cell.", "The remaining notes are on the crystal's structure and ground state.", "r²SCAN binds monovalent Cu in oxides too weakly against divalent Cu and the metal, by about 0.1 eV for each Cu atom in our test against measurement. So it makes Cu₂O unstable against CuO and Cu, though the real one is stable. r²SCAN binds monovalent Cu in halides too weakly against divalent Cu and the metal, by 0.3 to 0.5 eV for each Cu atom in our tests against measurement. So it makes the real CuCl, CuBr and CuI unstable, and halides with less Cu too stable.", "r²SCAN+rVV10 can choose the wrong magnetic order, or give one to a crystal that really has none."], "caution": "The crystal's structure or ground state is in some doubt; see the notes after the results.", "values": {"band_gap_eV": 2.26, "gap_type": "indirect", "valence_top_at": "zone-boundary point k = (0, 0.5, 0)", "conduction_bottom_at": "zone-boundary point k = (0.5, 0, −0.5)", "least_direct_gap_eV": 2.29, "least_direct_gap_at": "zone-boundary point k = (0.5, 0, 0)", "sizes_of_the_largest_moments_within_atomic_spheres_μB": {"Cu": 0.7}}, "structure": {"cell": {"a": 7.715, "b": 8.958, "c": 10.367, "alpha": 91.33, "beta": 98.42, "gamma": 95.44}, "sites": [["N", "2i", 0.0983, 0.1709, 0.1019], ["N", "2i", 0.1374, 0.0008, 0.2618], ["N", "2i", 0.161, 0.7363, 0.006], ["H", "2i", 0.0559, 0.6625, 0.6611], ["H", "2i", 0.1175, 0.4698, 0.7606], ["H", "2i", 0.179, 0.1174, 0.675], ["H", "2i", 0.208, 0.5031, 0.2559], ["H", "2i", 0.2325, 0.1935, 0.1172], ["H", "2i", 0.2551, 0.3106, 0.9306], ["H", "2i", 0.2676, 0.0245, 0.2547], ["H", "2i", 0.3529, 0.761, 0.6185], ["H", "2i", 0.3662, 0.4552, 0.6586], ["H", "2i", 0.3746, 0.6407, 0.1003], ["H", "2i", 0.3837, 0.9155, 0.4267], ["H", "2i", 0.4276, 0.2681, 0.683], ["H", "2i", 0.4518, 0.6054, 0.4074], ["Cu", "2i", 0.3258, 0.855, 0.9091], ["C", "2i", 0.0127, 0.2515, 0.0036], ["C", "2i", 0.0234, 0.063, 0.1734], ["C", "2i", 0.0377, 0.413, 0.8257], ["C", "2i", 0.0635, 0.1467, 0.6125], ["C", "2i", 0.0791, 0.2354, 0.5051], ["C", "2i", 0.0704, 0.7311, 0.5779], ["C", "2i", 0.1042, 0.9067, 0.3636], ["C", "2i", 0.1159, 0.3243, 0.9195], ["C", "2i", 0.1418, 0.5726, 0.184], ["C", "2i", 0.2354, 0.6492, 0.0988], ["C", "2i", 0.2366, 0.786, 0.5534], ["C", "2i", 0.2543, 0.8726, 0.4465], ["C", "2i", 0.4173, 0.3595, 0.6155], ["O", "2i", 0.138, 0.9768, 0.8429], ["S", "2i", 0.2861, 0.2984, 0.4614], ["Cl", "2i", 0.4853, 0.6676, 0.8664], ["Cl", "2i", 0.4893, 0.9628, 0.1588]], "relaxed_in": "r²SCAN+rVV10", "starting_structure": "a measured one from the Crystallography Open Database"}, "ground_state": {"method": "r²SCAN+rVV10", "program": "dft", "energy_above_hull_meV_per_atom": 222, "band_gap_eV": 0.84, "magnetic_order": "ferromagnetic", "kind_of_order_is_decided_in_this_method": false}, "notes_on_the_results": {"notes": ["Both edges belong to the minority spin.", "The remaining notes are on the crystal's structure and ground state.", "The magnetic order is undecided, since the lowest states are too close to rank with confidence."]}, "run_times": {"this_property": ["HSE06 single point with band energies (68 atoms, 12 k-points, bands at 6 k-points, spin-polarised): 1.8 min on 32 vCPUs (Intel Xeon)."]}}